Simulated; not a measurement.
{"formula": "CdZnGe2P4", "space_group": "I-4", "property": "Pockels effect", "method": {"name": "r²SCAN perturbation theory for χ⁽²⁾, the Raman tensors, the Born charges and the vibrations at Γ, in a clamped cell at 0 K and at low optical frequency", "program": "The DFT code, with our own scripts for combining those by Veithen, Gonze and Ghosez's formula", "known_error": "In our tests on three crystals whose gaps in r²SCAN are under 1.5 eV, CdSe's r was 0.9 times the measured one, GaAs's 1.4 times, and CuCl's had the wrong sign."}, "notes": ["r is in Voigt's notation, with x, y and z along a, b and c. Symmetry gives the entries that aren't listed, and all change sign in the inverted crystal.", "Each largest value is over all polarisations of the light and directions of the field. The field's sense, which isn't given, is the one that makes r positive, and its parts' signs follow that.", "A field E changes the refractive index n by −n³rE/2.", "The remaining notes are on the crystal's structure and ground state.", "The gap in r²SCAN is typically 20 to 30% too narrow, by our tests."], "values": {"largest_r_pm_per_V": 3.94, "largest_n3r_pm_per_V": 140, "largest_n3r_over_the_permittivity_along_the_field_pm_per_V": 10.9, "of_the_largest_r": {"light_polarised": "at θ = 55° from z and φ = 44° from x", "field": "at θ = 54° from z and φ = 44° from x", "electrons_part_pm_per_V": 4.4, "ions_part_pm_per_V": -0.46, "clamped_permittivity_along_the_field": 12.8, "vibrations_that_give_most": [{"frequency_cm-1": 372, "part_pm_per_V": -0.15, "kinetic_energy": "77% on P and 23% on Ge"}, {"frequency_cm-1": 134, "part_pm_per_V": -0.13, "kinetic_energy": "55% on Ge, 20% on Zn and 17% on P"}, {"frequency_cm-1": 305, "part_pm_per_V": 0.1, "kinetic_energy": "84% on P"}]}, "r_pm_per_V": {"r63": -3.44, "r41": -3.39, "r13": -0.1, "r51": -0.1}, "electrons_parts_pm_per_V": {"r63": -3.87, "r41": -3.77, "r13": -0.12, "r51": -0.12}, "ions_parts_pm_per_V": {"r63": 0.43, "r41": 0.38, "r13": 0.02, "r51": 0.02}, "refractive_indices_for_light_polarised": {"across c": 3.272, "along c": 3.316}}, "structure": {"cell": {"a": 5.594, "c": 10.817}, "sites": [["Cd", "2a", 0, 0, 0], ["Zn", "2c", 0, 0.5, 0.25], ["Ge", "2b", 0, 0, 0.5], ["Ge", "2d", 0, 0.5, 0.75], ["P", "8g", 0.2311, 0.2379, 0.6302]], "relaxed_in": "r²SCAN", "starting_structure": "a calculated one from the Open Quantum Materials Database"}, "ground_state": {"method": "r²SCAN", "program": "dft", "energy_above_hull_meV_per_atom": 12, "magnetic_order": "none"}, "notes_on_the_results": {"notes": ["The electrons' response keeps r²SCAN's own gap, which is about 1.4 eV on its k-mesh, though a mesh can miss the band edges. The cell is clamped, as above its acoustic resonances, so the part that a piezoelectric strain adds is left out.", "The product n³r is largest for about the same light and field as r.", "The ratio of n³r to the clamped permittivity along the field is largest for about the same light and field as r."]}, "run_times": {"this_property": ["r²SCAN DFPT Raman tensors and χ⁽²⁾ with their ground state (8 atoms, 4×4×4 k-mesh, 9×9×9 k-mesh for the density and further k-points of its own for the field's response): 9.4 min on 16 vCPUs (AMD EPYC).", "r²SCAN DFPT Γ-point phonons, permittivity and Born charges with their ground state (8 atoms, 128 k-points, 9×9×9 k-mesh for the density and further k-points of its own for the field's response): 1.7 min on 16 vCPUs (AMD EPYC).", "Together these used 3.0 vCPU-hours."]}}